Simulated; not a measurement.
{"formula": "Ag2SnF8", "space_group": "C2/m", "property": "electronic permittivity and Born charges", "method": {"name": "HSE06 perturbation theory, with the ions held, on the structure from r²SCAN, in its magnetic order", "program": "dft", "known_error": "In our tests of HSE06 on 15 magnetic insulators, beside four in which it gave no value or didn't finish, the electronic permittivity was typically 6% from the measured one, and no crystal's mean error was much over 10%, except in two compounds of Eu, whose values were 20 and 51% too high, but no tested crystal had a moment on a 4d or 5d metal."}, "notes": ["The indices and the reflectance, at normal incidence, hold well below the gap and above the vibrations, and the polarisability is by Clausius and Mossotti's relation. A single permittivity is a mean over directions, and the single index and the reflectance follow from the mean electronic permittivity. The principal indices are listed lowest first, and the birefringence is their spread.", "Tensors have x along a and y in the plane of a and b, and a Born tensor is that of the atom at its site's listed position, with a row for each direction of the field. An element's sites are numbered in the structure's order.", "The structure's stability wasn't tested in HSE06.", "The values leave out spin–orbit coupling.", "The remaining notes are on the crystal's structure and ground state.", "r²SCAN can choose the wrong magnetic order, or give one to a crystal that really has none."], "caution": "Some of these results are doubtful; see the notes after them.", "values": {"electronic_permittivity": 2.72, "refractive_index": 1.65, "principal_refractive_indices": [1.558, 1.606, 1.78], "birefringence": 0.222, "reflectance_below_the_gap": 0.06, "electronic_polarisability_Å3_per_formula_unit": 13.4, "electronic_permittivity_tensor": [[3.15, 0, -0.1], [0, 2.58, 0], [-0.1, 0, 2.44]], "born_charges_e": [{"site": "Ag", "mean": 2.35, "tensor": [[2.84, 0, -0.16], [0, 2.25, 0], [-0.21, 0, 1.96]]}, {"site": "Sn", "mean": 4.17, "tensor": [[4.41, 0, -0.84], [0, 4.28, 0], [0.13, 0, 3.82]]}, {"site": "F1", "mean": -1.24, "tensor": [[-2.25, 0, 0.56], [0, -0.6, 0], [0.37, 0, -0.87]]}, {"site": "F2", "mean": -0.97, "tensor": [[-1.14, 0, 0.16], [0, -0.53, 0], [0.17, 0, -1.24]]}, {"site": "F3", "mean": -1.11, "tensor": [[-0.82, 0.05, -0.07], [-0.27, -1.63, -0.34], [-0.2, -0.27, -0.88]]}]}, "structure": {"cell": {"a": 9.144, "b": 7.233, "c": 4.759, "beta": 101.72}, "sites": [["Ag", "4i", 0.359, 0, 0.7135], ["Sn", "2a", 0, 0, 0], ["F", "4i", 0.1289, 0, 0.7099], ["F", "4i", 0.4163, 0, 0.2379], ["F", "8j", 0.1312, 0.1904, 0.2151]], "relaxed_in": "r²SCAN", "starting_structure": "a calculated one from the Alexandria database"}, "ground_state": {"method": "r²SCAN", "program": "dft", "energy_above_hull_meV_per_atom": 33, "magnetic_order": "antiferromagnetic"}, "notes_on_the_results": {"notes": ["Where the gap without exact exchange is narrow or closed, as it is here, HSE06's electronic permittivity can be far off.", "The remaining notes are on the crystal's structure and ground state.", "In rougher runs, whose k-points may differ, another magnetic order lies only 1.1 meV per Ag above the one that is given, and has a gap in r²SCAN that is about 0.3 eV narrower.", "Without a U, the gap in r²SCAN of a compound with moments on an open d shell can be several times too narrow."]}, "run_times": {"this_property": ["HSE06 single point (22 atoms, 36 k-points, spin-polarised): 60 s on 16 vCPUs (Intel Xeon).", "HSE06 DFPT permittivity and Born charges with their ground state (22 atoms, 36 k-points, further k-points of its own for the field's response, spin-polarised): 9.8 min on 32 vCPUs (Intel Xeon).", "Together these used 5.5 vCPU-hours."]}}